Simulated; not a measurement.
{"formula": "Y10In3Sn3", "space_group": "P-62m", "property": "Bader charges", "method": {"name": "r²SCAN, with Bader's analysis of the density", "program": "our DFT code", "known_error": "In our tests on over 100 crystals, our DFT code's and VASP's mean charges of an element differed by 0.01 e in the median, and by about 0.3 e at most, in perchlorates, where our DFT code's match a calculation with all the electrons."}, "notes": ["Sites are numbered by element in the order of the structure's list, and are given only where an element's atoms differ by 0.05 e or more.", "A Bader charge is not an oxidation state: in a salt it's usually smaller, and in an alloy it also counts how the atoms share the space.", "Our own script averages the atoms' charges, and gives any maximum of the density on a bond between two like atoms of a non-metal or metalloid to those atoms.", "Electrons between the atoms, as in an electride, count as an atom's unless the density has a maximum there.", "The values leave out spin–orbit coupling."], "caution": "The crystal's structure or ground state is in some doubt; see the notes after the results.", "structure": {"cell": {"a": 8.964, "c": 6.696}, "sites": [["Y", "3f", 0.2404, 0, 0], ["Y", "3g", 0.7603, 0, 0.5], ["Y", "4h", "1/3", "2/3", 0.2462], ["In", "3f", 0.6027, 0, 0], ["Sn", "3g", 0.397, 0, 0.5]], "relaxed_in": "r²SCAN", "starting_structure": "a calculated one from the Alexandria database"}, "values": {"mean_charges_e": {"Y": 1.37, "In": -2.31, "Sn": -2.26}, "charges_of_unlike_sites_e": {"Y1": 1.32, "Y2": 1.28, "Y3": 1.48}, "mean_basin_volumes_Å3": {"Y": 20.8, "In": 42.6, "Sn": 43.4}}, "ground_state": {"method": "r²SCAN", "program": "our DFT code", "energy_above_hull_meV_per_atom": 0, "magnetic_order": "ferromagnetic"}, "notes_on_the_results": {"notes": ["The remaining notes are on the crystal's structure and ground state.", "DFT often gives a metal weak moments that the real one lacks, so this one's may not be real."]}, "run_times": {"this_property": ["Our DFT code, r²SCAN single point with Bader charges (16 atoms, 288 k-points, spin-polarised): 88 s on 16 vCPUs (AMD EPYC)."]}}